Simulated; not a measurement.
{"formula": "ZnGa2Te4", "space_group": "I-4", "property": "point defect", "of": {"defect": "Zn vacancy"}, "method": {"name": "HSE06 supercell at one k-point, with the atoms held where r²SCAN+rVV10 left them after a search in PBEsol, and corrected for its size", "program": "VASP 6.6.1, with our DFT code for the band gap and the permittivities, and pydefect 0.10.1 for the correction"}, "notes": ["Charges from +4 to −2 were calculated, in a supercell of 56 atoms whose images lie 11.9 Å apart. There, at one mean-value k-point, away from Γ, VASP relaxed 26 defect structures with PBEsol, and then, with r²SCAN+rVV10, the best at each charge that the defect held. A relaxation stops, often at its first step in the second functional, once it is predicted to gain under 4 meV more in the first or 8 meV in the second, and that gain is counted. One that runs out of steps may have up to 50 meV left. The size correction (after Kumagai and Oba) uses a static permittivity of 11.4 to 11.9 by axis.", "At a charge of 0 or above, the vacancy's holes can bond the anions around it in many ways. So further starting structures brought those anions together, or moved one towards the empty site. The most promising new structures, if any, were also relaxed in r²SCAN+rVV10, and count where it finds them clearly lower. A still lower one isn't ruled out.", "Each charge's spin was chosen at a k-point that splits degenerate levels, and in PBEsol unless another came close there, so a higher one may be the true one.", "The remaining notes are on the crystal's structure and ground state.", "The gap in r²SCAN+rVV10 is typically 20 to 30% too narrow, by our tests.", "With spin–orbit coupling a gap in r²SCAN+rVV10 is usually too narrow, so it needn't be nearer the real one than the gap without."], "caution": "Some of these results are doubtful; see the notes after them.", "structure": {"cell": {"a": 5.971, "c": 11.811}, "sites": [["Zn", "2a", 0, 0, 0], ["Ga", "2b", 0, 0, 0.5], ["Ga", "2c", 0, 0.5, 0.25], ["Te", "8g", 0.2327, 0.2645, 0.6335]], "relaxed_in": "r²SCAN+rVV10", "starting_structure": "a calculated one from the Materials Project"}, "values": {"host_band_gap_eV": 1.8, "stable_charges": [0, -1, -2], "transition_levels": [{"charges": "0/-1", "above_valence_band_eV": null, "below_conduction_band_eV": null}, {"charges": "-1/-2", "above_valence_band_eV": 0.63, "below_conduction_band_eV": 1.17}]}, "ground_state": {"method": "r²SCAN+rVV10", "program": "our DFT code", "energy_above_hull_meV_per_atom": 0, "magnetic_order": "none"}, "notes_on_the_results": {"notes": ["VASP then ran HSE06 on five of the defect's structures and on the perfect cell, with the atoms held. Those are the states that were stable in r²SCAN or might become so, and the hybrid hasn't tested any other charge. The valence-band top is the perfect cell's highest level, moved by r²SCAN's step from its k-point to the true top, and the gap of 1.8 eV is HSE06's by our DFT code. These values leave out spin–orbit coupling, which narrows the ground state's gap by 0.27 eV.", "A carrier is widely spread in the hybrid. In so small a cell its exchange with itself and the size correction then make its level too deep, so that isn't settled. In our tests such acceptors came out 0.15 to 0.35 eV deeper than measured.", "As the Fermi level rises through the gap, the defect's charge goes from 0 to −1, then −2. (0/−1) isn't settled, and came out 0.36 eV above the valence-band top and 1.44 eV below the conduction-band bottom. (−1/−2) lies 0.63 eV above the valence-band top and 1.17 eV below the conduction-band bottom. No positive state was found to be stable in the gap (though the crossing (+1/0) lies only 0.02 eV inside the valence band).", "Counting from the valence-band top, the study from r²SCAN+rVV10's energies, in the same gap, has (0/−1) at 0.22 eV; (−1/−2) at 0.48 eV.", "At a charge of −2, its 4 nearest Te (at first 2.65 Å away) move about 0.2 Å inwards. At a charge of −1, with one unpaired electron and 59% of the atoms' spin on two Te, its 4 nearest Te (at first 2.65 Å away) move by 0.1 to 0.4 Å inwards. At a charge of 0, with two unpaired electrons and 63% of the atoms' spin on four Te, its 4 nearest Te (at first 2.65 Å away) move by 0.1 to 0.4 Å inwards.", "At a charge of 0 and −1 a carrier has a wide orbital, which in so small a cell gains up to 0.08 eV too much by exchange with itself, so it may be bound that much less."], "on_the_method": {"known_error": "This sort of defect wasn't checked systematically, but donors' levels deeper than 0.1 eV were 0.3 eV from measured ones on average, and anion vacancies' 0.5 eV."}}, "run_times": {"this_property": ["Our DFT code, r²SCAN single point, 2 runs (7 atoms): 6 s (4×4×4 k-mesh) and 13 s (200 k-points) on 4 vCPUs.", "Our DFT code, r²SCAN single point with band energies, 2 runs (7 atoms, 4×4×4 k-mesh): 8 s (bands at 27 k-points) and 18 s (bands at 62 k-points) on 4 vCPUs.", "Our DFT code, HSE06 single point with band energies (7 atoms, 75 k-points, bands at 4 k-points): 1.8 min on 16 vCPUs (AMD EPYC).", "Our DFT code, r²SCAN single point with band energies (7 atoms, 5×5×5 k-mesh, bands at 4 k-points): 9 s on 4 vCPUs (AMD EPYC).", "Our DFT code, r²SCAN DFPT Γ-point phonons, permittivity and Born charges with their ground state (7 atoms, 75 k-points, 7×7×7 k-mesh for the density and further k-points of its own for the field's response): 65 s on 16 vCPUs (AMD EPYC).", "pydefect, finite-size charge corrections, 29 runs: 2 to 3 s each on 4 vCPUs, summing to 64 s.", "Its runs, timed or not, include those on the perfect crystal, and the semilocal search for the defect's structures."]}}